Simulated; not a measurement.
{"formula": "SrAg2Te2", "space_group": "P-3m1", "property": "large polarons", "method": {"name": "r²SCAN+rVV10, by Fröhlich's model and Feynman's solution of it, from the band masses, the Born charges and the vibrations at Γ, with the response to a field in r²SCAN", "program": "dft", "known_error": "In our tests on six simple semiconductors and halides, the electrons' coupling lay within 20% of the value that follows from measurements in five (listed by Devreese, arXiv:cond-mat/0004497) and was half of it in CuCl (whose measured phonon we took from memory), and holes, edges of d or f bands and compounds of Pb, Bi or Po weren't tested."}, "notes": ["Spin–orbit coupling is left out. Where an edge is made of the levels of Te, other than s levels, it can change that carrier's mass severalfold, and the other values change with the mass.", "Masses are in electron masses, at the polar phonons' energy from each band edge, and α is the Fröhlich coupling. The model leaves out short-range forces, which can trap a carrier whatever its α.", "The remaining notes are on the crystal's structure and ground state.", "r²SCAN+rVV10 puts Cu's and Ag's filled d levels too high, so such a compound's gap is typically 0.6 to 1.1 eV too narrow, and can close.", "With spin–orbit coupling a gap in r²SCAN+rVV10 is usually too narrow, so it needn't be nearer the real one than the gap without."], "caution": "Some of these results are doubtful; see the notes after them.", "structure": {"cell": {"a": 4.661, "c": 7.665}, "sites": [["Ag", "2d", "1/3", "2/3", 0.3789], ["Sr", "1a", 0, 0, 0], ["Te", "2d", "1/3", "2/3", 0.7525]], "relaxed_in": "r²SCAN+rVV10", "starting_structure": "a calculated one from the Open Quantum Materials Database"}, "values": {"electron_frohlich_coupling": 0.496, "electron_polaron_binding_meV": 9.2, "electron_polaron_mass_m_e": 0.15, "hole_frohlich_coupling": 0.847, "hole_polaron_binding_meV": 16, "hole_polaron_mass_m_e": 0.49, "mean_longitudinal_polar_phonon_meV": 18}, "ground_state": {"method": "r²SCAN+rVV10", "program": "dft", "energy_above_hull_meV_per_atom": 21, "magnetic_order": "none"}, "notes_on_the_results": {"notes": ["ε∞ is 7.79 and ε₀ is 12.5, and 1/ε∞ − 1/ε₀, as a mean over directions, is 0.0486. The longitudinal polar modes that screen most lie at about 19 meV.", "Electrons, at Γ: the conductivity mass is 0.14, and α uses ⟨√m⟩² = 0.14. Summed over the polar modes, α is 0.50, and with a mean phonon of 18 meV the length √(ħ/2mω) is 38.5 Å. The polaron is bound by 9.2 meV, and its mass is 0.15.", "Holes, at Γ: the conductivity mass is 0.42, and α uses ⟨√m⟩² = 0.41, over 2 bands. Summed over the polar modes, α is 0.85, and with a mean phonon of 18 meV the length √(ħ/2mω) is 22.5 Å. The polaron is bound by 15.8 meV, and its mass is 0.49. By direction and band, the masses run from about 0.12 to 1.2 or more, so one mass stands for them only roughly.", "With so narrow a calculated gap, ε∞ and a light band's mass can be far off, and the polarons' values with them.", "The remaining notes are on the crystal's structure and ground state.", "Learned potentials relaxed some other structures of this formula and put them higher, and DFT didn't calculate them, so one may still be lower."]}, "run_times": {"this_property": ["r²SCAN+rVV10 finite-difference Γ-point phonons with their ground state (5 atoms, 196 k-points): 18 s on 16 vCPUs (AMD EPYC).", "r²SCAN DFPT permittivity and Born charges with their ground state (5 atoms, 196 k-points, 405-point k-mesh for the density and further k-points of its own for the field's response): 39 s on 16 vCPUs (AMD EPYC).", "r²SCAN+rVV10 single point with band energies (5 atoms, 75 k-points, bands at 56 k-points): 11 s on 4 vCPUs (AMD EPYC).", "Together these used 16 vCPU-minutes."]}}